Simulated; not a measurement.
{"formula": "Sr2SnSe5", "space_group": "P2_12_12", "property": "the band gap as a Kohn–Sham gap plus an explicit derivative discontinuity", "method": {"name": "the GLLB-SC potential, starting from the crystal as relaxed in r²SCAN+rVV10", "program": "GPAW 26.7.0", "run_in": "GLLB-SC", "in_general": "Kuisma and colleagues' potential (2010) models exact exchange, and jumps when an electron is added. It runs self-consistently on the ground state's structure, in any antiferromagnetic order, without spin–orbit coupling. Against measured gaps (Tran and Blaha's list, 2017), at measured cells, ours err by 0.35 eV without bias for 29 common s–p semiconductors. They average 0.8 eV too high for 19 wide-gap insulators, and 0.9 too low for four copper(I) compounds. GPAW gives the levels and the discontinuity, and our own scripts find the band edges. Any check in JDFTx uses pseudopotentials from an atomic solver of our own, since it can't read GPAW's files."}, "values": {"band_gap_in_GLLB-SC_in_eV": 1.97, "excess_of_the_least_direct_gap_over_the_band_gap_in_GLLB-SC_in_eV": 0.06}, "structure": {"cell": {"a": 12.113, "b": 16.569, "c": 8.609}, "sites": [["Sr", "4c", 0.1154, 0.1786, 0.2555], ["Sr", "4c", 0.1185, 0.1793, 0.758], ["Sr", "4c", 0.2461, 0.4305, 0.2426], ["Sr", "4c", 0.2484, 0.4292, 0.74], ["Sn", "4c", 0.0529, 0.6051, 0.5068], ["Sn", "4c", 0.09, 0.672, 0.9859], ["Se", "2a", 0, 0, 0.3462], ["Se", "2a", 0, 0, 0.8393], ["Se", "2b", 0, 0.5, 0.2789], ["Se", "2b", 0, 0.5, 0.727], ["Se", "4c", 0.0574, 0.8904, 0.5117], ["Se", "4c", 0.061, 0.8917, 0.0104], ["Se", "4c", 0.1208, 0.3255, 0.9954], ["Se", "4c", 0.1314, 0.3186, 0.4949], ["Se", "4c", 0.1267, 0.736, 0.7183], ["Se", "4c", 0.1317, 0.7488, 0.2328], ["Se", "4c", 0.2418, 0.0726, 0.5133], ["Se", "4c", 0.2462, 0.5697, 0.9875]], "relaxed_in": "r²SCAN+rVV10", "starting_structure": "a measured one from the Crystallography Open Database"}, "notes_on_the_results": {"notes": ["Band gap in GLLB-SC, by GPAW, on the structure that r²SCAN+rVV10 gave: 1.97 eV, indirect, from the zone-boundary point k = (0, 0, 0.5) to Γ. The least direct gap is 2.03 eV, at Γ. Here k is in the reciprocal axes of the conventional cell.", "The Kohn–Sham levels lie 1.34 eV apart, and the derivative discontinuity raises the empty ones by 0.63 eV.", "Band gap in r²SCAN+rVV10 itself, by our DFT code in the ground state: 1.29 eV, indirect, from the zone-boundary point k = (0, 0, 0.5) to Γ."]}, "run_times": {"this_calculation": ["GPAW, GLLB-SC ground state and band-edge search (64 atoms, 8 k-points): 4.4 h on 32 vCPUs (Intel Xeon)."]}}